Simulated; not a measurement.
{"formula": "Zn3InGaO6", "space_group": "R3m", "property": "point defect", "of": {"defect": "F on O's site", "site": ["O", "3a", 0, 0, 0.5671]}, "method": {"name": "r²SCAN supercell at one k-point, searched from several starting structures in PBEsol, corrected for its size, and set against HSE06's band edges", "program": "VASP 6.6.1, with our DFT code for the band edges and the permittivity, and pydefect 0.10.1 for the correction"}, "notes": ["The remaining notes are on the crystal's structure and ground state.", "The gap of an oxide of Zn, Cd, In or tetravalent Sn in r²SCAN is often half the real one."], "caution": "Some of these results are doubtful; see the notes after them.", "structure": {"cell": {"a": 3.288, "c": 41.393}, "sites": [["Zn", "3a", 0, 0, 0], ["Zn", "3a", 0, 0, 0.1243], ["Zn", "3a", 0, 0, 0.5197], ["In", "3a", 0, 0, 0.2599], ["Ga", "3a", 0, 0, 0.3955], ["O", "3a", 0, 0, 0.0624], ["O", "3a", 0, 0, 0.1719], ["O", "3a", 0, 0, 0.3481], ["O", "3a", 0, 0, 0.4431], ["O", "3a", 0, 0, 0.5671], ["O", "3a", 0, 0, 0.9528]], "relaxed_in": "r²SCAN", "starting_structure": "a calculated one from the Materials Project"}, "values": {"host_band_gap_eV": 2.8, "stable_charges": [1, 0], "transition_levels": [{"charges": "+1/0", "above_valence_band_eV": 2.77, "below_conduction_band_eV": 0.03, "kind": "shallow donor"}], "formation_energy_with_fermi_level_at_valence_band_top_eV": {"+1": -2.35, "0": 0.41}, "formation_energy_with_fermi_level_in_mid_gap_eV": -0.96, "growth_for_these_energies": {"favours_the_defect": "most", "chemical_potentials_from_elements_at_0_K_eV": {"F": -3.82, "O": -3.07}, "in_equilibrium_with": ["the phases into which the crystal would decompose, in its place", "solid In₂O₃ from the Materials Project", "solid InO from Alexandria", "solid InOF from the Materials Project"]}}, "ground_state": {"method": "r²SCAN", "program": "our DFT code", "energy_above_hull_meV_per_atom": 14, "magnetic_order": "none"}, "notes_on_the_results": {"notes": ["Charges from +1 to −1 were calculated, in a supercell of 99 atoms whose images lie 9.9 Å apart. There, at one mean-value k-point, away from Γ, VASP relaxed twelve defect structures with PBEsol, and then, with r²SCAN, the best at each charge that the defect held. A relaxation stops, often at its first step in the second functional, once it is predicted to gain under 4 meV more in the first or 8 meV in the second, and that gain is counted. One that runs out of steps may have up to 50 meV left. The size correction (after Kumagai and Oba) uses a static permittivity of 9.6 to 11.5 by axis. Of three sites it is on the one that is lowest at a charge of +1, by 0.00 and 0.98 eV in PBEsol. Its other charges were started only there, and on another site its levels may differ. Of the six sites that O has, only three were calculated.", "Aligned by the mean electrostatic potential, HSE06's valence-band top lies 0.92 eV below r²SCAN's, and its conduction-band bottom 0.32 eV above r²SCAN's, whose gap is 1.55 eV with the supercell's settings. Unless it is said below, a deep level stays put while those edges move, so its depth changes by that edge's shift.", "The level (+1/0) is shallow: no deeper state of its electron was found by a search that began in PBEsol, and a hydrogen-like model with a calculated band mass of 0.23 free-electron masses binds it by roughly 0.03 eV.", "At a charge of +1, it has 1 Zn at 2.15 Å and 3 In at 2.34 Å, where O had 1 Zn at 1.96 Å and 3 In at 2.18 Å.", "These energies put the crystal 14 meV per atom above its competing phases of other formulas, which is within the functional's error, so it is taken as level with them, which narrows the chemical potentials' range or fixes them.", "At a charge of −1 the extra electrons spread widely from each of the search's usual starting structures that settled in PBEsol, whose conduction band lies too low. So four distorted starting structures were relaxed again at a k-point where that band lies 0.60 eV higher. None gave a settled structure with those electrons localised in the gap. A DX centre isn't ruled out.", "F₂ and O₂ are taken as no richer than at 1000 K and 1 bar, and all else is at 0 K. With the Fermi level less than 2.35 eV above the valence-band top its energy is below zero, so it would form until it had pushed the Fermi level back.", "Only the nearest neighbours are listed, so longer bonds may be left out. HSE06 often makes so wide a gap too narrow, by a few tenths of an eV or, in the widest, by over 2 eV, so levels may lie further from one edge or both than is given, and one just inside the true gap may be missed. The edges' error also passes into the formation energies of charged states, and of those with a shallow or localised carrier."], "on_the_method": {"known_error": "Twenty donors' levels were 0.15 eV from measured ones on average, but the seven deeper than 0.1 eV were 0.4 off and the worst 1.4; formation energies were 0.5 eV off for Schottky and Frenkel pairs, nearly all in halides, and a like calculation of neutral oxygen vacancies was 0.8 eV off."}}, "run_times": {"this_property": ["Our DFT code, r²SCAN single point (11 atoms, 100 k-points): 7 s on 4 vCPUs (Intel Xeon Platinum 8488C).", "Our DFT code, HSE06 single point with band energies (11 atoms, 100 k-points, bands at 1 k-point): 48 s on 16 vCPUs (AMD EPYC).", "Our DFT code, r²SCAN single point with band energies (11 atoms, 169 k-points, bands at 4 k-points): 10 s on 4 vCPUs (AMD EPYC).", "Our DFT code, r²SCAN DFPT Γ-point phonons, permittivity and Born charges with their ground state (11 atoms, 128 k-points, further k-points of its own for the field's response): 62 s on 16 vCPUs (AMD EPYC).", "pydefect, finite-size charge corrections, 12 runs: 2 to 4 s each on 4 vCPUs, summing to 29 s.", "Its runs, timed or not, include those on the perfect crystal, and any on an element, but not those behind its hull of competing phases."]}}